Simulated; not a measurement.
{"formula": "AgNb3O8", "space_group": "P2_1/c", "property": "spin–orbit splittings at the band edges", "method": {"name": "r²SCAN with spin–orbit coupling", "program": "dft", "known_error": "In our tests on 11 semiconductors with no atom heavier than tellurium, r²SCAN's split-off energies were typically 5% under the measured ones (in Carrier and Wei, arXiv:cond-mat/0403409), while its gaps are usually too narrow, and its spin splittings have had only one test against measurement (Sakano et al., arXiv:1205.3005)."}, "notes": ["The bands, and so the gap, were made self-consistent with spin–orbit coupling, with no atom moved.", "The crystal has an inversion, which with time reversal keeps every level twofold, so no band's spins are split.", "Coordinates of k are in the reciprocal axes of the conventional cell.", "The remaining notes are on the crystal's structure and ground state.", "r²SCAN puts Cu's and Ag's filled d levels too high, so such a compound's gap is typically 0.8 to 1.5 eV too narrow, and can close."], "structure": {"cell": {"a": 7.731, "b": 5.173, "c": 15.772, "beta": 107.23}, "sites": [["Ag", "4e", 0.2243, 0.238, 0.0753], ["Nb", "4e", 0.0126, 0.7326, 0.1676], ["Nb", "4e", 0.2605, 0.7383, 0.4203], ["Nb", "4e", 0.496, 0.2335, 0.3312], ["O", "4e", 0.0266, 0.5383, 0.4013], ["O", "4e", 0.0756, 0.591, 0.7807], ["O", "4e", 0.1442, 0.0435, 0.4409], ["O", "4e", 0.2336, 0.6366, 0.158], ["O", "4e", 0.2908, 0.0842, 0.843], ["O", "4e", 0.3667, 0.6392, 0.5352], ["O", "4e", 0.4272, 0.0665, 0.2225], ["O", "4e", 0.452, 0.5775, 0.8916]], "relaxed_in": "r²SCAN", "starting_structure": "a guess, made by putting other elements into another crystal's structure, and relaxing or resizing it with learned potentials"}, "values": {"r²SCAN_gap_without_the_coupling_eV": 2.16, "r²SCAN_gap_with_the_coupling_eV": 2.12, "valence_top_at": "zone-boundary point k = (0.5, 0.5, −0.5)", "conduction_bottom_at": "near k = (0.33, 0.17, −0.33)", "valence_spin_splitting_meV": 0, "valence_spin_splitting_coefficient_α_eV_Å": 0, "conduction_spin_splitting_meV": 0, "conduction_spin_splitting_coefficient_α_eV_Å": 0}, "ground_state": {"method": "r²SCAN", "program": "dft", "energy_above_hull_meV_per_atom": 0, "magnetic_order": "none"}, "notes_on_the_results": {"notes": ["Without the coupling, neither edge is a threefold level that lies clear of the other bands, so no split-off energy is given."]}, "run_times": {"this_property": ["r²SCAN+SOC single point with band energies (48 atoms, 18 k-points, with a search for the band edges over many further k-points): 95 s on 16 vCPUs (Intel Xeon)."]}}